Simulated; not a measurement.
{"formula": "LiBi2Cl7", "space_group": "P-1", "property": "band gap", "method": {"name": "HSE06, without phonons or spin–orbit coupling, but for the values that name the coupling", "program": "dft", "known_error": "In our tests on 56 compounds of Tl, Pb or Bi, HSE06 without spin–orbit coupling missed the measured gap by 0.5 eV on average, and was usually too wide."}, "notes": ["HSE06's band edges were sought on its k-mesh, at points where the ground state's bands lie at or near their edges, and where its own levels pointed to a narrower gap. So a place that symmetry doesn't fix is usually taken from those bands, and is only rough.", "The change that spin–orbit coupling makes to the gap is from HSE06 made self-consistent with it.", "In our tests on 16 gaps under 4 eV, HSE06 with the coupling was 0.2 eV narrower than measured on average, and it can be 1 eV narrower in an ionic crystal.", "Coordinates of k are in the reciprocal axes of the conventional cell."], "structure": {"cell": {"a": 7.081, "b": 8.301, "c": 10.635, "alpha": 74.56, "beta": 71.06, "gamma": 74.08}, "sites": [["Li", "2i", 0.1777, 0.39, 0.3838], ["Bi", "2i", 0.0851, 0.2523, 0.9614], ["Bi", "2i", 0.1925, 0.8736, 0.3281], ["Cl", "2i", 0.1227, 0.9676, 0.8385], ["Cl", "2i", 0.1824, 0.5929, 0.5212], ["Cl", "2i", 0.1957, 0.5623, 0.8681], ["Cl", "2i", 0.2177, 0.6231, 0.1845], ["Cl", "2i", 0.2288, 0.0719, 0.4817], ["Cl", "2i", 0.338, 0.1542, 0.1174], ["Cl", "2i", 0.4235, 0.2389, 0.7075]], "relaxed_in": "r²SCAN+rVV10", "starting_structure": "a calculated one from the Open Quantum Materials Database"}, "values": {"band_gap_eV": 4.13, "gap_type": "indirect", "valence_top_at": "zone-boundary point k = (0, 0.5, 0.5)", "conduction_bottom_at": "zone-boundary point k = (0.5, 0, 0)", "least_direct_gap_eV": 4.46, "least_direct_gap_at": "near k = (−0.34, 0.32, 0.16)", "band_gap_with_spin_orbit_eV": 3.3, "least_direct_gap_with_spin_orbit_eV": 3.51}, "ground_state": {"method": "r²SCAN+rVV10", "program": "dft", "energy_above_hull_meV_per_atom": 46, "band_gap_eV": 3.56, "band_gap_with_spin_orbit_eV": 2.74, "magnetic_order": "none"}, "run_times": {"this_property": ["HSE06 single point with band energies, 2 runs (20 atoms): 17 s (12 k-points, bands at 8 k-points) and 20 s (8 k-points, bands at 2 k-points) on 16 vCPUs.", "HSE06+SOC single point with band energies (20 atoms, 8 k-points, bands at 2 k-points): 91 s on 32 vCPUs (AMD EPYC).", "Together these used 58 vCPU-minutes."]}}